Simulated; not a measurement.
{"property": "migration barrier of a dopant or an impurity", "host": "Y2O3", "host_structure": "bixbyite", "guest": "Pd", "defect": "interstitial Pd", "charge": 0, "unpaired_electrons": 0, "choice_of_charge": "A rough first look in r²SCAN tried the charges +2, +1 and 0. This one was taken as the lowest of those over part of the gap. It needn't be the stable one at a given Fermi level.", "definition": "The highest point of the lowest path that was found on which the guest can travel without end in at least one direction, counted from the defect's lowest form (a form is a relaxed local minimum), at a fixed charge and spin. As for diffusion in equilibrium, the path needn't pass through that form, though a guest that starts there has to get out of it first. The guest may take a host atom's site while that atom stays beside it (within 3.3 Å for the lowest form, unless the path has a lower one, and about 4.7 Å on the way, or 0.3 Å more in the larger cell). It leaves out the energy to form the defect, and any trapping at others.", "method": "Plane-wave PAW DFT in our DFT code, on the host's r²SCAN lattice, with the supercell fixed and all atoms free. Forms were relaxed from many starts and joined by climbing-image elastic bands, in r²SCAN at 420 eV, in 80 sites with one mean-value k-point. The search then went on from its low forms and hops in 320 sites with the Γ point. In all it took 82 relaxations and 39 bands in r²SCAN. r²SCAN's barrier is from single points on the deciding structures, at 520 eV with one mean-value k-point. HSE06's adds to each of those the change from r²SCAN to HSE06 in the 80-site cell, where both relaxed the forms and the bands. HSE06 had no search of its own. The barrier has no spin polarisation. Single points at 420 eV, with the searches' k-points, then tested the lowest form and the highest saddle against r²SCAN's triplet and, if that lay under 2.5 eV above, against a start with opposite spins. Warnings about magnetism can come from those. There is no zero-point, thermal, spin–orbit or added dispersion term.", "known_errors": "Against measured barriers of interstitials, r²SCAN missed 13 in covalent semiconductors, mostly silicon, by 0.11 eV on average (at worst 0.75 too low); 5 of H, Li and He in TiO₂, SnO₂ and In₂O₃ by 0.42 eV on average (at worst 1.15 too low); and 10 loosely measured ones, most in nitrides, by 0.43 eV on average (at worst 1.15 too low). HSE06 did about as well. None was of a halogen or in HfO₂, ZrO₂ or Al₂O₃, and a measured barrier can include trapping or be along a harder direction. The search can miss a lower form or path. A second one, with other random starts and twice the effort, moved 3 of 97 barriers by over 0.1 eV. VASP, on the same structures, came within 0.02 eV of 18 r²SCAN barriers of closed-shell defects in hosts with a gap, on average, and 0.11 at worst.", "migration_barrier_eV": {"r2SCAN": 0.41, "HSE06": 0.43}, "r2SCAN_barrier_is_for_travel": "in all three dimensions", "directions": {"about": "These are r²SCAN's as relaxed, and those by extent count from form A. Directions and planes are in the conventional cell, and stand for their equivalents, which together may span more dimensions than one path does. All but the lowest had a lighter search, and so are upper bounds.", "r2SCAN_barriers_by_extent_of_travel_eV": {"in all three dimensions": 0.42}}, "path": {"about": "Structures and energies here are r²SCAN's as relaxed, before the final single points, and energies count from form A. A letter stands for all of a form's copies by symmetry, and a hop may be taken either way. Up to five of the lowest forms are listed, with those on the path. Other atoms than those named may lie well off their sites.", "forms": {"A": {"r2SCAN_energy_eV": 0.0, "is": "Pd between the sites. Nearest to the guest are 2 O at 2.00 Å."}, "B": {"r2SCAN_energy_eV": 0.03, "is": "Pd between the sites. Nearest to the guest are 3 O at 2.26 Å, 3 Y at 2.60 Å and 3 O at 2.77 Å."}, "C": {"r2SCAN_energy_eV": 0.04, "is": "Pd between the sites. Nearest to the guest are 2 O at 2.08 to 2.11 Å, 1 O at 2.32 Å and 1 Y at 2.50 Å."}, "D": {"r2SCAN_energy_eV": 0.41, "is": "Pd between the sites. Nearest to the guest are 6 O at 2.48 to 2.57 Å and 4 Y at 2.54 to 2.64 Å."}}, "hops": [{"hop": 1, "between": ["C", "A"], "largest_moves": "Pd by 0.9 Å", "r2SCAN_energies_along_it_eV": [0.04, 0.1, 0.11, 0.06, 0.0]}, {"hop": 2, "between": ["C", "C"], "largest_moves": "Pd by 2.0 Å", "r2SCAN_energies_along_it_eV": [0.04, 0.24, 0.42, 0.42, 0.37, 0.14, 0.04], "is_the_highest": true}], "a_sequence_of_hops_that_repeats": [1, 2, 1], "at_the_highest_saddle": "Nearest to the guest are 6 O at 2.37 to 2.74 Å and 4 Y at 2.51 to 2.77 Å."}, "r2SCAN_as_relaxed_by_sites_in_the_supercell_eV": {"80": 0.4, "320": 0.41, "80, for the larger cell's form and saddle": 0.4}, "structures": {"about": "The cells are the host's r²SCAN ones. The atoms are those within 4.5 Å of the guest, in Å from it, as r²SCAN relaxed them. The saddle needn't lie beside the lowest form.", "space_group": "Ia-3 (206)", "conventional_cell_ang": [[10.609, 0.0, 0.0], [0.0, 10.609, 0.0], [0.0, 0.0, 10.609]], "supercell_ang": [[-10.609, 10.609, 10.609], [10.609, -10.609, 10.609], [10.609, 10.609, -10.609]], "lowest_form": ["Pd 0.00 0.00 0.00", "O -1.28 -0.61 1.40", "O 1.28 -0.61 -1.40", "Y 0.00 -2.54 0.00", "O -1.53 1.79 -1.29", "O 1.53 1.79 1.30", "Y 0.04 0.76 -2.75", "Y -0.04 0.76 2.76", "Y 2.75 0.75 -0.36", "Y -2.75 0.75 0.36", "Y 0.00 3.03 0.00", "O 1.40 2.25 -1.63", "O -1.40 2.25 1.63", "O -1.39 -3.16 -1.63", "O 1.39 -3.16 1.64", "O -1.36 -0.77 -3.71", "O 1.36 -0.77 3.71", "O -3.84 -0.33 -1.26", "O 3.84 -0.33 1.26", "O 1.50 -3.58 -1.29", "O -1.51 -3.58 1.29", "Y 2.36 -1.95 -2.72", "Y -2.36 -1.95 2.72", "O 1.51 -0.35 -4.12", "O 4.01 -0.79 -1.64", "O -4.01 -0.79 1.64", "O -1.51 -0.35 4.12", "Y -2.98 -1.92 -2.63", "Y 2.98 -1.92 2.64"], "highest_saddle": ["Pd 0.00 0.00 0.00", "O -0.09 -2.36 -0.22", "O 0.05 0.36 2.37", "O -2.44 -0.19 -0.22", "Y 1.62 -1.35 1.35", "O 2.56 0.17 -0.31", "Y -1.66 1.53 1.27", "Y -1.27 -1.27 -1.93", "O 0.03 2.66 0.18", "O 0.42 0.18 -2.70", "Y 1.46 1.82 -1.48", "O 0.39 -2.60 2.72", "Y -1.21 -1.18 3.51", "O -2.86 0.19 2.70", "O 2.84 -2.75 0.14", "O -2.86 2.73 -0.27", "O 2.98 -0.15 2.61", "O -2.50 0.27 -3.11", "Y 1.42 -3.52 -1.47", "O -0.05 3.06 -2.73", "O 0.04 -2.72 -3.11", "Y -0.89 -3.87 1.20", "Y 3.75 1.45 1.19", "Y -3.88 -1.21 1.19", "O 2.92 3.06 -0.19", "Y -3.87 1.09 -1.46", "O -2.49 -2.69 2.24", "Y 1.45 1.13 3.88", "Y -1.22 4.10 -1.10", "Y 4.10 -1.22 -1.13", "Y -0.86 1.45 -4.12"]}, "warnings_in_any_run_including_those_set_aside": {"cutoff_below_recommended": "The cutoff of 420 eV is below the recommended 500 eV.", "changed_orbitals": "An atom's p, d or f electrons moved to other orbitals or atoms between two SCF runs.", "neb_end_point": "The first end point is at least 0.045 eV higher than another geometry on the same side of the energy maximum, so the barrier from this end point is underestimated.", "lost_moment": "An atom or the cell lost its initial magnetic moment."}, "run_times": ["a first look at one charge, with several r²SCAN relaxations side by side, in our DFT code (81 atoms): 281 s on 16 vCPUs (AMD EPYC).", "a stretch of the search, which is many r²SCAN relaxations and elastic bands, in our DFT code, 2 runs (81 to 321 atoms): 2,305 to 4,158 s each on 16 vCPUs (AMD EPYC).", "r²SCAN single point, in our DFT code, 2 runs (81 atoms): 21 to 26 s each on 16 vCPUs (AMD EPYC).", "r²SCAN single point, at the higher cutoff and on the finer mesh, in our DFT code, 3 runs (321 atoms): 187 to 220 s each on 16 vCPUs (AMD EPYC).", "relaxations in r²SCAN and then in HSE06, in our DFT code, 2 runs (81 atoms): 89 to 97 s each on 16 vCPUs (AMD EPYC).", "elastic bands in r²SCAN and then in HSE06, with their ends' relaxations, in our DFT code (81 atoms): 573 s on 16 vCPUs (AMD EPYC).", "HSE06 single point, in our DFT code (81 atoms): 66 s on 16 vCPUs (AMD EPYC).", "r²SCAN single points that test a closed shell against spin-polarised states, in our DFT code, 3 runs (81 to 321 atoms): 50 to 586 s each on 16 vCPUs (AMD EPYC)."]}